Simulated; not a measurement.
{"material": "amorphous Al₅₀Si₅₀ oxynitride with 19% N", "nominal_atomic_percent": {"Al": 19.24, "N": 11.69, "O": 49.82, "Si": 19.24}, "how_its_cells_were_made": "The learned potential PET-MAD-S 1.6 cooled 6 melts of about 103 atoms (starting temperature 3900 to 4300 K) at 85 to 94 K/ps, with its pressure corrected to DFT's, to 45% of their starting temperature, and then to 300 K in a few ps. VASP, in r²SCAN+rVV10 without spin, then relaxed each glass's atoms and volume at 0 K. Springs kept the hot anions from pairing. So fast a quench leaves more disorder than a real glass has, and the composition may really crystallise or unmix.", "cell": "Number 4 of 6. One cell's values scatter about the glass's.", "atoms_in_the_cell": {"Al": 20, "N": 12, "O": 52, "Si": 20}, "structure": {"method": "A learned potential's quench, last relaxed in r²SCAN+rVV10 by our DFT code.", "cubic_cell_side_angstrom": 10.724, "positions_angstrom": {"Al": [[5.57, 1.93, 0.66], [4.35, 4.32, 5.33], [9.38, 9.55, 9.27], [7.53, 4.5, 4.27], [9.2, 8.75, 3.82], [2.41, 8.95, 0.18], [10.51, 8.75, 6.57], [3.95, 3.85, 0.15], [3.37, 4.61, 7.9], [0.21, 7.06, 0.2], [4.6, 8.43, 1.73], [8.23, 10.1, 6.64], [2.35, 10.56, 2.92], [1.69, 5.04, 2.25], [0.76, 3.11, 8.53], [9.19, 1.75, 7.77], [7.37, 10.1, 2.34], [6.95, 5.04, 0.28], [5.67, 9.37, 10.18], [8.61, 6.88, 8.25]], "N": [[9.62, 7.59, 9.74], [4.32, 2.8, 1.58], [2.28, 10.41, 9.78], [0.81, 0.45, 2.15], [3.25, 1.24, 3.64], [9.64, 9.86, 5.26], [5.96, 3.53, 10.34], [8.04, 0.64, 3.63], [4.14, 7.91, 0.04], [1.64, 3.21, 2.52], [4.2, 8.44, 6.03], [1.21, 7.73, 5.96]], "O": [[8.62, 3.9, 5.4], [7.52, 9.02, 10.03], [3.89, 5.28, 9.48], [6.3, 6.18, 1.55], [10.22, 3.19, 7.24], [10.16, 7.37, 4.04], [8.17, 2.74, 8.79], [2.73, 9.33, 4.32], [9.95, 2.83, 1.75], [3.66, 4.02, 3.87], [5.21, 10.1, 3.87], [5.24, 9.12, 8.51], [4.0, 3.23, 6.73], [3.08, 2.56, 9.95], [3.46, 1.04, 8.1], [1.84, 7.14, 10.16], [9.1, 5.54, 7.38], [6.06, 4.88, 5.33], [6.35, 4.58, 7.92], [0.2, 9.45, 8.22], [8.52, 7.28, 1.37], [4.66, 7.66, 3.29], [5.79, 2.01, 4.07], [7.31, 6.43, 9.73], [8.6, 4.61, 0.43], [0.09, 3.49, 10.06], [3.17, 9.55, 1.74], [6.39, 7.11, 7.1], [7.86, 6.05, 3.72], [9.93, 10.51, 10.61], [3.06, 5.34, 1.0], [0.25, 5.44, 1.11], [4.89, 0.52, 10.37], [6.05, 9.34, 1.28], [1.75, 4.35, 7.95], [4.21, 5.62, 6.68], [7.44, 3.45, 2.9], [8.62, 1.25, 6.15], [1.7, 6.18, 3.55], [6.76, 1.12, 1.65], [7.43, 8.46, 3.3], [9.27, 9.61, 2.21], [8.66, 0.07, 8.23], [6.64, 9.58, 6.28], [0.19, 5.23, 5.49], [5.87, 1.99, 8.01], [0.61, 1.31, 8.24], [0.72, 8.66, 1.01], [2.06, 10.11, 6.85], [10.48, 1.78, 4.17], [8.88, 8.35, 7.27], [4.67, 0.75, 5.96]], "Si": [[3.3, 6.47, 10.5], [3.4, 0.97, 9.72], [4.54, 1.74, 7.18], [6.66, 3.2, 8.79], [0.38, 2.08, 2.64], [10.55, 10.09, 1.29], [9.31, 0.79, 4.73], [10.05, 4.01, 0.62], [7.12, 1.91, 3.09], [2.49, 8.83, 5.96], [1.39, 10.58, 8.31], [4.37, 8.78, 4.37], [0.67, 6.59, 4.73], [4.71, 0.87, 4.36], [5.6, 8.64, 7.04], [3.26, 2.77, 2.87], [8.14, 7.59, 10.56], [7.38, 6.95, 2.53], [9.75, 4.49, 6.36], [5.89, 5.62, 6.82]]}}, "density": {"method": "The volume that VASP's r²SCAN+rVV10 gave after the learned potential's quench.", "known_error": "It was 4% from the measured density (root mean square) in 45 oxide glasses and dense films.", "g_per_cm3": 2.83}, "thermal_conductivity": {"method": "Calculated by the harmonic theory of Allen and Feldman, in r²SCAN+rVV10 without spin, by our plane-wave PAW DFT code. That relaxed the cell's atoms again at its volume, to 0.003 eV/Å, and found its force constants by perturbation theory, at 500 eV and Γ. They were interpolated to 4×4×4 wavevectors, with the long-ranged forces of the Born charges. A mode's diffusivity sums its couplings to the others by the heat flux, and we gave that sum's delta function a Gaussian's standard deviation of 1.5 meV, which is four spacings of the lower half of the modes. The modes have Bose–Einstein statistics, and the structure is frozen at every temperature. Anharmonicity, the long free paths of sound waves, any electrons' heat and a film's interfaces are left out.", "known_error": "It usually reads low, and it failed its check on films. For about 55 bulk oxide glasses at room temperature, it gave a median 0.8 of the measured value, and 0.65 to 1.1 for eight in ten. About a quarter of those were measured as diffusivities, which we multiplied by our own heat capacities. For 19 oxide and nitride films the median was 0.8 too, but that range was 0.5 to 1.6, and it predicted the changes between one laboratory's films no better than assuming none. In–Zn and In–Ga–Zn oxides read 0.45 to 0.75, and no oxide of Hf or Zr could be checked. Other temperatures are nearly unchecked, and the cold values can be much lower still, as Si₃N₄'s was at 100 K.", "at_300_k_w_per_m_k": 1.14, "along_x_y_and_z_at_300_k_w_per_m_k": [1.02, 1.18, 1.22], "by_temperature_w_per_m_k": {"100 K": 0.487, "150 K": 0.728, "200 K": 0.907, "250 K": 1.04, "300 K": 1.14, "400 K": 1.27, "500 K": 1.35, "600 K": 1.4}}, "dielectric_response": {"method": "Perturbation theory in r²SCAN+rVV10 by our DFT code, on a shifted 2×2×2 mesh, with the ions' part from the harmonic modes at Γ. One soft mode can dominate that part in a cell.", "known_error": "These weren't themselves checked against measurements. In 356 oxide cells both constants were a median 2% above those of a method in VASP, whose static constant erred by about 25% against measured oxides. That one was 1.6 to 1.8 times too high for five of nine films with much La or Zr, and only 0.4 to 0.6 of the four highest measured constants, those of Nb₂O₅, SrTa₂O₆, LaLuO₃ and a bismuth borate.", "electronic_dielectric_constant": 2.82, "static_dielectric_constant": 7.06, "mean_born_charges_e": {"Al": 2.77, "N": -2.1, "O": -1.8, "Si": 3.16}}, "run_times": ["r²SCAN+rVV10 relaxation, perturbation theory with a field and Allen–Feldman sums in our DFT code (104 atoms): 432 s on 16 vCPUs (AMD EPYC)."]}